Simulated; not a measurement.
{"formula": "CoTe2", "space_group": "P-3m1", "property": "shifts of the vibrations at Γ with pressure", "method": {"name": "harmonic modes at Γ, from force constants by displacements in r²SCAN+rVV10, in cells with 2% less and more volume, with the shape and atoms relaxed", "program": "The DFT code, with our own scripts for the modes and their slopes", "known_error": "In our only test on a metal, Sb, the slope was nearly twice the measured one, while in 14 insulators without moments, half of 62 measured slopes, all under 10 cm⁻¹ per GPa, were met within 0.4."}, "notes": ["A Grüneisen parameter is −d ln ν/d ln V, and a slope is that times the frequency over the bulk modulus, both at zero pressure and 0 K.", "In our tests, two codes' Grüneisen parameters differed by up to 0.15 for lines above 170 cm⁻¹, and mostly by up to 0.4 for those from 90 to 150, and none under 90 was compared. For a line near 90 cm⁻¹ that pressure softens fast, they were −5.9 and −4.4.", "In our tests on 20 non-magnetic metals in r²SCAN, 1.5 times the k-points along each axis changed the highest line's Grüneisen parameter by 3% or less in 18, and by 10 and 14% in the other two.", "The k-points can move a metal's low modes far: in our tests a denser mesh raised one by half in one metal, and made a large imaginary one real in another.", "The values leave out spin–orbit coupling.", "The remaining notes are on the crystal's structure and ground state.", "A real form can lie above another if it is made at high pressure or temperature. DFT can also misrank two forms, as r²SCAN puts rutile above anatase, and hcp Co above bcc."], "caution": "Some of these results are doubtful; see the notes after them.", "structure": {"cell": {"a": 3.748, "c": 5.542}, "sites": [["Co", "1a", 0, 0, 0], ["Te", "2d", "1/3", "2/3", 0.2382]], "relaxed_in": "r²SCAN+rVV10", "starting_structure": "a calculated one from the Materials Project"}, "values": {"highest_mode_slope_cm-1_per_GPa": 4.9, "highest_mode_gruneisen_parameter": 1.02, "least_gruneisen_parameter_of_modes_from_50_cm-1": 0.6, "modes": [{"frequency_cm-1": 114, "symmetry": "Eg", "allowed_in": "Raman", "gruneisen_parameter": 0.6, "slope_cm-1_per_GPa": 1.3, "kinetic_energy_and_motion": "Te 100%"}, {"frequency_cm-1": 149, "symmetry": "A1g", "allowed_in": "Raman", "gruneisen_parameter": 1.2, "slope_cm-1_per_GPa": 3.8, "kinetic_energy_and_motion": "Te 100%"}, {"frequency_cm-1": 216, "symmetry": "A2u", "allowed_in": "infrared", "gruneisen_parameter": 0.93, "slope_cm-1_per_GPa": 4.3, "kinetic_energy_and_motion": "Co 81%, Te 19%; stretches Co–Te"}, {"frequency_cm-1": 226, "symmetry": "Eu", "allowed_in": "infrared", "gruneisen_parameter": 1.02, "slope_cm-1_per_GPa": 4.9, "kinetic_energy_and_motion": "Co 81%, Te 19%; stretches Co–Te"}], "bulk_modulus_GPa": 47, "percent_change_of_axes_for_1_percent_of_volume": {"a": 0.15, "c": 0.71}}, "ground_state": {"method": "r²SCAN+rVV10", "program": "dft", "energy_above_hull_meV_per_atom": 21, "magnetic_order": "none"}, "notes_on_the_results": {"notes": ["If it's really a metal, free electrons largely hide the infrared lines.", "A separate calculation of its harmonic spectrum, by frozen waves, found no imaginary mode at its own wavevectors.", "The remaining notes are on the crystal's structure and ground state.", "The crystal lies 21 meV per atom above another structure of this formula, a measured one (COD 1011357) in space group Pnnm."]}, "run_times": {"this_property": ["r²SCAN+rVV10 relaxation in a fixed cell, 5 runs (3 atoms, 3,600 k-points): from 6 s (1 step) to 13 s (3 steps) on 16 vCPUs (AMD EPYC), summing to 39 s.", "r²SCAN+rVV10 finite-difference Γ-point phonons with their ground state, 3 runs (3 atoms, 3,600 k-points): 42 to 62 s each on 16 vCPUs (AMD EPYC), summing to 2.7 min.", "Together these used 54 vCPU-minutes."]}}